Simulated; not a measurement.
{"formula": "YVO2(SeO3)2", "space_group": "Aem2", "property": "vacancy", "of": {"defect": "O vacancy", "site": ["O", "4c", 0.4664, 0.25, 0.4711], "charge": 0}, "method": {"name": "r²SCAN supercell, relaxed in a fixed cell", "program": "dft", "known_error": "In 25 pure metals the vacancy's energy was 0.3 eV from the measured one on average and up to 1.1 eV off, and O's in twelve oxides 0.8 eV and up to 1.9; no alloy or metallic compound was checked, and of magnetic compounds only two oxides, whose O vacancies were 0.3 and 0.9 eV too high."}, "notes": ["It is in a supercell of 96 atoms that repeats every 10.8 Å.", "In the compound the chemical potential of O is at most its element's, and wherever it is lower, the vacancy costs less by as much.", "Only the neutral defect was calculated, though in a crystal with a gap a charged one may cost less.", "An element's sites are numbered in the order in which the structure lists them.", "The remaining notes are on the crystal's structure and ground state.", "The gap in r²SCAN is typically 20 to 30% too narrow, by our tests."], "caution": "Some of these results are doubtful; see the notes after them.", "values": {"formation_energy_with_its_atom_put_in_its_element_eV": 1.52, "the_same_with_no_atom_moved_eV": 4.1, "element_as": "O₂ molecules", "change_of_net_moment_muB": 2.0}, "structure": {"cell": {"a": 10.58, "b": 7.255, "c": 8.055}, "sites": [["Y", "4a", 0, 0, 0], ["V", "4b", 0.5, 0, 0.0095], ["Se", "4c", 0.2021, 0.25, 0.311], ["Se", "4c", 0.2738, 0.25, 0.8523], ["O", "4b", 0.5, 0, 0.2079], ["O", "4c", 0.1229, 0.25, 0.9269], ["O", "4c", 0.1375, 0.25, 0.5093], ["O", "4c", 0.4664, 0.25, 0.4711], ["O", "8d", 0.1122, 0.0697, 0.2433], ["O", "8d", 0.3242, 0.0626, 0.9665]], "relaxed_in": "r²SCAN", "starting_structure": "a measured one from the Crystallography Open Database"}, "ground_state": {"method": "r²SCAN", "program": "dft", "energy_above_hull_meV_per_atom": 14, "magnetic_order": "none"}, "notes_on_the_results": {"notes": ["Another defect let the crystal relax to a form that is 11 meV per atom lower, so the crystal is unstable at 0 K, and these numbers are for the undistorted form.", "Of the sites that DFT relaxed, the cheapest is O4.", "Relaxing moves the nearest atoms: 2 V by 0.27 Å outwards. The distances that shorten by 0.4 Å or more, to under 3.6 Å, are 1 O–O from 3.63 to 3.08 Å and 2 O–O from 4.03 to 3.52 Å.", "The largest moments of single atoms, up to 0.4 μB, are on 2 V at 4.7 Å and 2 V at 5.5 Å from the empty site. No start put an electron on a chosen atom, so other placements may be lower. The crystal's gap in r²SCAN is 1.47 eV, and the vacancy leaves 2.0 electrons in it, about 1.1 eV above the valence band.", "A learned potential (PET-OMat) finds the crystal itself ready to distort, which may be its own error, so DFT started from the undistorted crystal. Other minima weren't looked for, and one may be lower. Also relaxed: O1, at the same energy (its largest move is O's 0.62 Å, its shortest new contact is O–V at 1.83 Å and its highest filled level lies about 1.0 eV above the valence band); O5, 0.30 eV higher (its largest move is O's 0.24 Å and its highest filled level lies about 1.1 eV above the valence band); O6, 0.31 eV higher (its largest move is O's 0.27 Å and its highest filled level lies about 0.9 eV above the valence band); O3, 1.58 eV higher; O2, 1.59 eV higher."]}, "run_times": {"this_property": ["The learned potential PET-OMat, relaxations of a supercell with a vacancy (95 atoms, 6 defect positions): 4.0 min on 16 vCPUs (AMD EPYC).", "r²SCAN relaxation in a fixed cell, 9 runs (9 k-points): from 48 s (96 atoms, 6 steps) to 2.3 min (95 atoms, spin-polarised, 8 steps) on 16 vCPUs (AMD EPYC), summing to 13 min.", "r²SCAN single point, 17 runs (95 atoms, spin-polarised): from 43 s (9 k-points) to 83 s (16 k-points) on 16 vCPUs, summing to 17 min.", "r²SCAN single point, 2 runs (24 atoms): 17 s (36 k-points) and 26 s (64 k-points) on 4 vCPUs (AMD EPYC).", "Together these used 9.3 vCPU-hours.", "Its runs, timed or not, include those on the perfect crystal, but not any shared ones behind its element's energy."]}}